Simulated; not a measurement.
{"series": "The residual resistivity of metals with Pt on sites of the host, about 25 for each 100 of all the crystal's sites", "what_changes": "the host", "about": "These values are gathered from the members' own records, and the series may have further members that aren't given here. A pair of members is compared in the methods that have both. The methods disagree on it if two put it in opposite orders, each by more than any stated margin, and it's otherwise too close to tell if one is within that margin. Signs are counted likewise. A percentage is null where the mean size is within the margin. Agreement between methods doesn't show that they're right.", "quantities": [{"quantity": "the residual resistivity, in µΩ·cm", "methods_and_checks": ["The Kubo–Greenwood formula on plane-wave DFT in VASP, with our own extrapolation from an added scattering rate η to none, in three random supercells of about 200 sites, with their atoms at rest after relaxations by a learned potential and then PBEsol. The cells' scatter leaves a value unsure by several per cent or more, in all the methods alike, so close members' order is unsure. We didn't calculate whether a crystal would hold so much disorder. We compared about 680 of our results with about 3 defects for each 100 sites, in PBEsol, with the dilute limit by another method and program, which they needn't match exactly. In hosts with ample carriers, about 530 defects with no spin gave a median of 0.99 times that limit, with four fifths between 0.78 and 1.22 times, and all between 0.3 and 2.5. Another 70 weak scatterers, whose limit is under 5 µΩ·cm, gave 0.8 to 2.3 times, and 34 that were run with spin 0.2 to 1.9. In semimetals and other hosts with few carriers, 46 gave 0.1 to 3.3 times. That leaves out the cases that we call unresolved and ten whose guests lay in another place, and no larger amount was compared. The functionals share these errors, so their spread is no bound on them. This method narrowly passed its lab check on crystals. r²SCAN (or PBEsol, for three with moments) was off by a factor of 1.32 on average, where our limit for passing is 1.35, against the measured residual resistivities of 21 crystals with 2 to 26% of vacancies or solutes. It gave 0.6 to 1.3 times the measured value, but 3.5 times for one nitride whose perfect crystal is unstable. It put in the right order all ten pairs that differ only in amount, and whose measured values differ by over 20%. None had interstitials or exchanged atoms, and none was of NiAl, TiN, Ru, Mo, Rh or Ir."], "members": [{"member": "Ir (fcc), with 25.0 for each 100 of all its sites", "note": "Spin–orbit coupling, which these values lack, raised the resistivity of a lone defect of their sort by 19% in our other runs.", "r²SCAN": 13.4, "PBEsol": 12.9, "LDA": 12.7}, {"member": "Rh (fcc), with 25.0 for each 100 of all its sites", "note": "Spin–orbit coupling, which these values lack, raised the resistivity of a lone defect of their sort by 44% in our other runs.", "r²SCAN": 4.0, "PBEsol": 3.9, "LDA": 3.8}], "agreement": {"margin": 2.0, "all methods": {"on_each_member's_sign": {"agree": 2, "disagree": 0}, "on_each_pair's_order": {"agree": 1, "disagree": 0}}, "PBEsol against r²SCAN": {"on_each_member's_sign": {"agree": 2, "disagree": 0}, "on_each_pair's_order": {"agree": 1, "disagree": 0}, "mean_difference": -0.3, "mean_absolute_difference_as_percent_of_the_mean_size": 3.4, "mean_absolute_difference_in_changes_between_members_as_percent_of_their_mean_size": 4.3}, "LDA against r²SCAN": {"on_each_member's_sign": {"agree": 2, "disagree": 0}, "on_each_pair's_order": {"agree": 1, "disagree": 0}, "mean_difference": -0.45, "mean_absolute_difference_as_percent_of_the_mean_size": 5.2, "mean_absolute_difference_in_changes_between_members_as_percent_of_their_mean_size": 5.3}}}]}